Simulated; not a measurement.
{"formula": "ErSF", "space_group": "P4/nmm", "property": "vacancy", "of": {"defect": "F vacancy", "charge": 0}, "method": {"name": "r²SCAN supercell, relaxed in a fixed cell", "program": "our DFT code", "known_error": "In 25 pure metals the vacancy's energy was 0.3 eV from the measured one on average and up to 1.1 eV off, and five vacancies other than O's in compounds with a gap were 0.2 to 1.1 eV too low; no alloy or metallic compound was checked, and of magnetic compounds only two oxides, whose O vacancies were 0.3 and 0.9 eV too high."}, "notes": ["It is in a supercell of 60 atoms that repeats every 10.7 Å.", "The 4f electrons of Er are held in the core, so a vacancy's electrons or holes can't change their number here. If they do in the real crystal, the vacancy takes less energy.", "In the compound the chemical potential of F is at most its element's, and wherever it is lower, the vacancy costs less by as much.", "This functional tends to spread electrons that may really be localised, with a distortion and a deep level, and no starting structure was made to localise a single one.", "Only the neutral defect was calculated, though in a crystal with a gap a charged one may cost less.", "The remaining notes are on the crystal's structure and ground state.", "Er is calculated as trivalent, with its 4f electrons held in the core, so their moment and levels are left out. Its PAW file is pslibrary's, regenerated with an added f projector that was set by agreement with VASP.", "The gap in r²SCAN is typically 20 to 30% too narrow, by our tests."], "caution": "The crystal's structure or ground state is in some doubt; see the notes after the results.", "values": {"formation_energy_with_its_atom_put_in_its_element_eV": 6.27, "the_same_with_no_atom_moved_eV": 6.76, "element_as": "F₂ molecules", "change_of_net_moment_without_4f_moments_muB": null}, "structure": {"origin_choice": 2, "cell": {"a": 3.722, "c": 6.759}, "sites": [["Er", "2c", 0.25, 0.25, 0.2258], ["S", "2c", 0.25, 0.25, 0.645], ["F", "2a", 0.75, 0.25, 0]], "relaxed_in": "r²SCAN", "starting_structure": "a measured one from the Crystallography Open Database"}, "ground_state": {"method": "r²SCAN", "program": "our DFT code", "energy_above_hull_meV_per_atom": 0, "magnetic_order_without_4f_moments": "none"}, "notes_on_the_results": {"notes": ["Relaxing moves the nearest atoms: 4 Er by 0.09 Å outwards; 4 F by 0.03 Å inwards.", "It has no moment in this cell, where both spins share an odd number of electrons equally, though a lone vacancy would have at least one unpaired. A state with 0.8 μB lies 0.13 eV lower in this cell. It was set aside, since it lies higher once each has its estimated correction for band filling. That estimate is rough for such a vacancy, so its moment is unsure. The crystal's gap in r²SCAN is 1.75 eV, and the vacancy leaves 1.0 electrons in the conduction band or near it. Electrons or holes crowd the band of so small a cell, and an estimate of that, 0.26 eV, has been taken off the energy. Even so, the vacancy's energy can lie 0.5 eV from a lone one's.", "A learned potential (PET-OMat) gave DFT its first guess, and found no other low minimum by pushing the atoms around this vacancy.", "The remaining notes are on the crystal's structure and ground state.", "Learned potentials relaxed some other structures of this formula and put them higher, and DFT didn't calculate them, so one may still be lower."]}, "run_times": {"this_property": ["The learned potential PET-OMat, relaxations of a supercell with a vacancy (59 atoms, 1 defect position): 26 s on 16 vCPUs (AMD EPYC).", "Our DFT code, r²SCAN relaxation in a fixed cell, 3 runs (2×2×2 k-mesh): from 15 s (59 atoms, 5 steps) to 30 s (59 atoms, spin-polarised, 5 steps) on 16 vCPUs, summing to 60 s.", "Our DFT code, r²SCAN single point, 3 runs (59 atoms): from 8 s (16 k-points) to 16 s (2×2×2 k-mesh, spin-polarised) on 16 vCPUs (AMD EPYC), summing to 38 s.", "Our DFT code, r²SCAN single point, 3 runs: from 6 s (6 atoms, 80 k-points) to 27 s (59 atoms, 2×2×2 k-mesh) on 4 vCPUs (AMD EPYC), summing to 39 s.", "Together these used 36 vCPU-minutes.", "Its runs, timed or not, include those on the perfect crystal, but not any shared ones behind its element's energy."]}}